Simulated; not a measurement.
{"formula": "MgAl11", "space_group": "P6/mmm", "property": "relaxed structure and formation energy", "method": {"name": "r²SCAN", "program": "dft", "known_error": "On alloys and other crystals with few anions or none in our tests, it missed measured formation enthalpies by 0.05 eV per atom and volumes by 1.5% on average. Its competing phases and elements may have used any of our builds. Put on one zero, their energies agreed within 0.13 meV per atom in nine of ten, but about one magnetic run in fifty ended in another state."}, "notes": ["A learned potential took the relaxation's first steps, and DFT finished it. No distortion of lower symmetry was looked for, except any that an order of spins or orbitals brings, so the crystal may be unstable against one.", "The hull is built from a list of measured and predicted phases of these elements, in the same method. Most of those were relaxed by a learned potential and then loosely by DFT, which in a few left the potential's cell as it was.", "The states at the Fermi level are averaged over about 0.1 eV.", "A label such as Al1 counts that element's sites, in the structure's order.", "The formation energy is relative to hcp Mg and fcc Al.", "Our list of phases has no other structure of this formula, so none was compared."], "values": {"formation_energy_eV_per_atom": 0.077, "energy_above_hull_meV_per_atom": 80, "cohesive_energy_eV_per_atom": 3.36, "band_gap_eV": 0.0, "states_at_fermi_level_per_eV_per_atom": 0.4, "unenhanced_sommerfeld_coefficient_mJ_per_K2_per_mol_of_atoms": 0.94, "density_g_per_cm3": 2.64, "volume_Å3_per_atom": 16.81, "magnetic_order": "none", "dimensions_of_bonding": 3, "is_polar": false, "nearest_neighbours_Å": {"Al–Al": 2.61, "Mg–Mg": 2.85}, "neighbours": {"Mg": "2 Mg at 2.85 Å and 12 Al at 3.11 Å", "Al1": "11 Al (3 at 2.61, 6 at 2.84 and 2 at 2.85 Å)", "Al2": "12 Al (2 at 2.61, 2 at 2.85 and 8 at 2.91 Å) [cuboctahedron]", "Al3": "10 Al at 2.77 to 2.91 Å and 2 Mg at 3.11 Å [anticuboctahedron]"}, "lowest_mixture_of_other_formulas": [{"formula": "Al", "share_of_atoms": 0.75}, {"formula": "MgAl2", "space_group": "P6_3/mmc", "share_of_atoms": 0.25, "formation_energy_eV_per_atom": -0.012, "structure_is_from": "the Materials Project"}], "energy_above_that_mixture_meV_per_atom": 80}, "structure": {"cell": {"a": 9.033, "c": 2.854}, "sites": [["Mg", "1a", 0, 0, 0], ["Al", "2c", "1/3", "2/3", 0], ["Al", "3f", 0.5, 0, 0], ["Al", "6m", 0.1767, 0.3534, 0.5]], "relaxed_in": "r²SCAN", "before_relaxation": {"source": "a calculated one from the Alexandria database", "space_group": "P6/mmm", "cell": {"a": 9.26, "c": 2.811}, "sites": [["Mg", "1a", 0, 0, 0], ["Al", "2c", "1/3", "2/3", 0], ["Al", "3f", 0.5, 0, 0], ["Al", "6m", 0.1759, 0.3518, 0.5]]}}, "notes_on_the_results": {"notes": ["No moments survive from a start with parallel spins."]}, "run_times": {"relaxation_and_ground_state": ["The learned potential PET-MAD, first guess at the structure, which DFT may not use (12 atoms): 9 s on 4 vCPUs (AMD EPYC).", "r²SCAN single point, 3 runs (12 atoms): from 8 s (72 k-points, spin-polarised) to 11 s (192 k-points, spin-polarised, light settings) on 4 vCPUs (AMD EPYC), summing to 27 s.", "r²SCAN relaxation, 2 runs (12 atoms): 7 s (612 k-points, 5 steps) and 8 s (208 k-points, 10 steps) on 16 vCPUs (AMD EPYC).", "r²SCAN single point with band energies (12 atoms, 350 k-points, bands at 138 k-points): 8 s on 16 vCPUs (AMD EPYC).", "Together these used 8.5 vCPU-minutes."]}}